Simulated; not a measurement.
{"formula": "TlScSeS", "space_group": "R3m", "property": "spin–orbit splittings at the band edges", "method": {"name": "r²SCAN with spin–orbit coupling", "program": "dft", "known_error": "In our tests on 11 semiconductors with no atom heavier than tellurium, r²SCAN's split-off energies were typically 5% under the measured ones (in Carrier and Wei, arXiv:cond-mat/0403409), while its gaps are usually too narrow, and its spin splittings have had only one test against measurement (Sakano et al., arXiv:1205.3005)."}, "notes": ["The bands, and so the gap, were made self-consistent with spin–orbit coupling, with no atom moved.", "Coordinates of k are in the reciprocal axes of the conventional cell.", "The remaining notes are on the crystal's structure and ground state.", "Without spin–orbit coupling, a narrow gap in r²SCAN+rVV10 of a compound of Sb, Te, Hg or Tl can be too wide as well as too narrow."], "structure": {"cell": {"a": 3.833, "c": 22.948}, "sites": [["Tl", "3a", 0, 0, 0], ["Sc", "3a", 0, 0, 0.1646], ["Se", "3a", 0, 0, 0.5665], ["S", "3a", 0, 0, 0.7721]], "relaxed_in": "r²SCAN+rVV10", "starting_structure": "a calculated one from the Alexandria database"}, "values": {"r²SCAN_gap_without_the_coupling_eV": 0.75, "r²SCAN_gap_with_the_coupling_eV": 0.65, "valence_top_at": "zone-boundary point k = (0, 0, 1.5)", "conduction_bottom_at": "near k = (0.02, 0.49, 0.99)", "valence_spin_splitting_meV": 0, "valence_spin_splitting_coefficient_α_eV_Å": 0.14, "conduction_spin_splitting_meV": 16, "conduction_spin_splitting_coefficient_α_eV_Å": 0.21}, "ground_state": {"method": "r²SCAN+rVV10", "program": "dft", "energy_above_hull_meV_per_atom": 20, "magnetic_order": "none"}, "notes_on_the_results": {"notes": ["Without the coupling, neither edge is a threefold level that lies clear of the other bands, so no split-off energy is given.", "Spins at the valence edge: the band's two branches lie within 1 meV of each other. Near the zone-boundary point k = (0, 0, 1.5) they part by 2αk, with a linear coefficient α of 0.14 eV Å across [0 0 1] and next to nothing along it. The spins circle round the point at right angles to k, in Rashba's pattern. Their component along any one axis makes up at most 50% of their squared length, with each direction of k weighted by its splitting squared. Rashba's pattern makes up 100% of the spins' squared length, with the same weights.", "Spins at the conduction edge: the band's two branches lie 16 meV apart. The edge lies 0.039 Å⁻¹ from the zone-boundary point k = (0, 0.5, 1), where time reversal makes them meet, and 2.6 meV lower than the band there. Near that point they part by 2αk, with a linear coefficient α of 0.21 eV Å along [1 0 0], 0.16 roughly along [1 2 0], and next to nothing at right angles to both. The spins mix Rashba's pattern with Dresselhaus's. Their component along any one axis makes up at most 62% of their squared length, with each direction of k weighted by its splitting squared. The points that are equivalent to it, or nearly, have other axes, and over them all the share is 49%. Rashba's pattern makes up 49% of the spins' squared length, with the same weights."]}, "run_times": {"this_property": ["r²SCAN single point, 2 runs (4 atoms): 6 s (100 k-points) and 10 s (400 k-points) on 4 vCPUs (Intel Xeon).", "r²SCAN single point with band energies, 2 runs (4 atoms, 256 k-points): 4 s (bands at 16 k-points) and 7 s (bands at 154 k-points) on 4 vCPUs (AMD EPYC).", "r²SCAN+SOC single point with band energies (4 atoms, 196 k-points, with a search for the band edges over many further k-points): 5 s on 16 vCPUs (AMD EPYC).", "Together these used 3.1 vCPU-minutes."]}}